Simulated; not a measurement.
{"formula": "MgCoP", "space_group": "P4/nmm", "property": "magnetic moments under pressure", "method": {"name": "r²SCAN, from cells of slightly less and more volume with the shape and atoms relaxed, at 0 K", "program": "dft", "known_error": "In our tests of r²SCAN on three strongly magnetic metals, the net moment's fall with pressure was within 12% of the measured one in two of them, but three times too small in YFe₂, and in 29 crystals whose d ln m/d ln V was 1 or more, another meta-GGA found no magnetic order in half, and typically differed by a factor of two in the rest."}, "notes": ["The remaining notes are on the crystal's structure and ground state.", "r²SCAN puts the magnetic metals Cr, Fe and Co too low in energy beside many of their compounds, so one that has been made can seem unstable, most of all where that element is among its competing phases.", "r²SCAN can give a metal moments that are too large, or that the real one lacks, and can choose the wrong order."], "structure": {"origin_choice": 2, "cell": {"a": 3.772, "c": 5.812}, "sites": [["Mg", "2c", 0.25, 0.25, 0.3301], ["Co", "2a", 0.75, 0.25, 0], ["P", "2c", 0.25, 0.25, 0.7847]], "relaxed_in": "r²SCAN", "starting_structure": "a calculated one from the Alexandria database"}, "values": {"log_moment_slope_with_log_volume": 2.58, "hydrostatic_bulk_modulus_GPa": 116}, "ground_state": {"method": "r²SCAN", "program": "dft", "energy_above_hull_meV_per_atom": 59, "magnetic_order": "antiferromagnetic"}, "notes_on_the_results": {"notes": ["With 2% less and more volume (steps of 0.02 in ln V), and the shape and atoms relaxed, in the same magnetic order, the pressure changes by +2.44 and −2.21 GPa, which is a bulk modulus of 116 GPa. Each 1% of volume changes a by 0.35% and c by 0.30%.", "The integral of the spin density's size, which is 0.31 μB per atom, changes by −5.10% when squeezed and by +5.21% when stretched, so d ln m/d ln V is 2.58.", "The remaining notes are on the crystal's structure and ground state.", "Another structure of this formula, one from OQMD in space group Pnma, lies 6 meV per atom below the crystal."]}, "run_times": {"this_property": ["r²SCAN relaxation in a fixed cell, 5 runs (12 atoms, 486 k-points, spin-polarised): from 11 s (2 steps) to 23 s (4 steps) on 16 vCPUs (Intel Xeon), summing to 81 s."]}}